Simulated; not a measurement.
{"formula": "Cs4InBr5", "space_group": "I4", "property": "relaxed structure and formation energy", "method": {"name": "r²SCAN+rVV10", "program": "dft"}, "notes": ["The hull is built from a list of measured and predicted phases of these elements, in the same method. Most of those were relaxed by a learned potential and then loosely by DFT, which in a few left the potential's cell as it was.", "A label such as Br1 counts that element's sites, in the structure's order.", "The formation energy is relative to bcc Cs, fcc In and solid Br₂.", "Our list of phases has no other structure of this formula, so none was compared.", "The gap of a halide in r²SCAN+rVV10 is typically 25 to 35% too narrow, by our tests."], "caution": "Some of these results are doubtful; see the notes after them.", "values": {"formation_energy_eV_per_atom": -1.747, "energy_above_hull_meV_per_atom": 56, "cohesive_energy_eV_per_atom": 3.06, "band_gap_eV": 3.54, "gap_is_direct": false, "least_direct_gap_eV": 3.58, "density_g_per_cm3": 3.94, "volume_Å3_per_atom": 44.09, "magnetic_order": "none", "dimensions_of_bonding": 3, "is_polar": true, "nearest_neighbours_Å": {"In–Br": 2.86, "Cs–Br": 3.57}, "neighbours": {"Cs": "6 Br at 3.57 to 3.64 Å [CsBr₆ octahedron, angles 72 to 105°]", "In": "5 Br (1 at 2.86 and 4 at 3.35 Å)", "Br1": "1 In at 2.86 Å and 4 Cs at 3.57 Å", "Br2": "1 In at 3.35 Å and 5 Cs at 3.57 to 3.64 Å"}, "lowest_mixture_of_other_formulas": [{"formula": "CsBr", "space_group": "Pm-3m", "share_of_atoms": 0.6, "formation_energy_eV_per_atom": -2.06, "structure_is_from": "the Materials Project"}, {"formula": "Cs3InBr6", "space_group": "P4_2/m", "share_of_atoms": 0.333, "formation_energy_eV_per_atom": -1.702, "structure_is_by_analogy": true}, {"formula": "In", "share_of_atoms": 0.067}], "energy_above_that_mixture_meV_per_atom": 56}, "structure": {"cell": {"a": 11.077, "c": 7.186}, "sites": [["Cs", "8c", 0.0944, 0.2937, 0], ["In", "2a", 0, 0, 0.541], ["Br", "2a", 0, 0, 0.143], ["Br", "8c", 0.0928, 0.2864, 0.5009]], "relaxed_in": "r²SCAN+rVV10", "before_relaxation": {"source": "a calculated one from the Alexandria database", "space_group": "I4", "cell": {"a": 11.437, "c": 7.345}, "sites": [["Cs", "8c", 0.0984, 0.2984, 0], ["In", "2a", 0, 0, 0.4911], ["Br", "2a", 0, 0, 0.0815], ["Br", "8c", 0.0946, 0.288, 0.4996]]}}, "notes_on_the_results": {"notes": ["DFT reaches this structure both by itself and after a learned potential has taken the relaxation's first steps. No distortion of lower symmetry was looked for, except any that an order of spins or orbitals brings, so the crystal may be unstable against one.", "The crystal's relaxation moved far from the starting structure.", "No moments survive from a start with parallel spins.", "The band gap is indirect, from the zone-boundary point k = (0.5, 0.5, 0.5) to a point near k = (0.01, 0, 0.5). The least direct gap lies at the zone-boundary point k = (0.5, 0, 0.5). Here k is in the reciprocal axes of the conventional cell."], "on_the_method": {"known_error": "On compounds with a large volume per atom in our tests, it missed measured formation enthalpies by 0.06 eV per atom and volumes by 1.7% on average. Its competing phases and elements may have used any of our builds. Put on one zero, their energies agreed within 0.13 meV per atom in nine of ten, but about one magnetic run in fifty ended in another state."}}, "run_times": {"relaxation_and_ground_state": ["The learned potential PET-MAD, first guess at the structure, which DFT may not use (10 atoms): 8 s on 4 vCPUs (AMD EPYC).", "r²SCAN+rVV10 single point, 2 runs (10 atoms, spin-polarised): 23 s (24 k-points) and 24 s (3×3×3 k-mesh) on 4 vCPUs (Intel Xeon).", "r²SCAN+rVV10 relaxation, 2 runs (10 atoms): 22 s (24 k-points, 7 steps) and 28 s (3×3×3 k-mesh, 5 steps) on 4 vCPUs (Intel Xeon).", "r²SCAN+rVV10 relaxation (10 atoms, 96 k-points, 2 steps): 12 s on 16 vCPUs (Intel Xeon).", "r²SCAN+rVV10 single point with band energies, 2 runs (10 atoms, 24 k-points): 9 s (bands at 37 k-points) and 16 s (bands at 44 k-points) on 16 vCPUs.", "r²SCAN+rVV10 single point with band energies (10 atoms, 24 k-points, bands at 15 k-points): 14 s on 4 vCPUs (Intel Xeon).", "Together these used 18 vCPU-minutes."]}}